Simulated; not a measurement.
{"formula": "Ba2NbWN5", "space_group": "Cmc2_1", "property": "orbital make-up of the electronic states", "method": {"name": "r²SCAN, with Löwdin's projections of the states", "program": "our DFT code", "known_error": "In our tests on 61 crystals, our DFT code and VASP agreed within 0.05 eV on a centre and 1 point on a share nine times in ten, but another choice of orbitals often changes a share by 10 to 60% of itself, and typically moves a centre by 0.1 eV, or by 0.3 for an early metal's d and 0.7 for a metal's p."}, "notes": ["Our DFT code projects the states on free atoms' orbitals, made orthogonal by Löwdin's method, and our own script averages over energy, so counts and shares are approximate.", "A shell's centre is the mean energy of the middle 80% of its filled states, over all its element's atoms, and its marks are the means around their 10% and 90% points. Its count includes its share of the bonds, so a formally empty shell has one too.", "What a shell has below the lowest energy that is counted, as in the 2s bands of N, O and F, is left out, so its count can be short.", "Energies are from the valence-band top, and states are counted down to −12 eV, or −17 for Ba 5p. A shell may have gaps between its marks, so its centre is a mean and needn't be a level. Weight in a distant band can pull a mark far out, and the centre too.", "The shares of the highest filled and the lowest empty state are means over any states that are degenerate with them. Those within 0.3 eV can differ, since a flatter band nearby can outweigh that state.", "The rest of the states lies in shells that aren't named, such as most elements' outer s, or in no orbital, as between the atoms. Most metals' empty p shells aren't projected on, so their neighbours' counts and shares take in part of that weight.", "The empty d shell of Ba is projected on for the shares, and not for the counts.", "The d shell of Ba is wide enough to take in part of the neighbours' states, so its weight in the filled states can be too high.", "These states are calculated without spin–orbit coupling, which would split Ba 5p and W 5d.", "The remaining notes are on the crystal's structure and ground state.", "The gap in r²SCAN is typically 20 to 30% too narrow, by our tests."], "values": {"filled_shells": {"Ba 5p": {"electrons_per_atom": 5.9, "centre_eV": -11.61, "lower_mark_eV": -13.5, "upper_mark_eV": -10.2}, "Nb 4d": {"electrons_per_atom": 3.2, "centre_eV": -2.67, "lower_mark_eV": -5.5, "upper_mark_eV": -1.4}, "W 5d": {"electrons_per_atom": 3.6, "centre_eV": -3.88, "lower_mark_eV": -5.1, "upper_mark_eV": -2.1}, "N 2p": {"electrons_per_atom": 4.2, "centre_eV": -2.14, "lower_mark_eV": -4.3, "upper_mark_eV": -0.5}}, "shares_within_0.3_eV_of_the_valence_band_top_percent": {"N 2p": 87, "Ba 5d": 7, "Nb 4d": 1, "the rest": 4}, "shares_within_0.3_eV_of_the_conduction_band_bottom_percent": {"Nb 4d": 30, "W 5d": 28, "Ba 5d": 19, "N 2p": 16, "the rest": 7}, "shares_of_the_highest_filled_state_percent": {"N 2p": 90, "Ba 5d": 5, "the rest": 5}, "shares_of_the_lowest_empty_state_percent": {"W 5d": 50, "Ba 5d": 21, "N 2p": 14, "Nb 4d": 9, "the rest": 6}}, "structure": {"cell": {"a": 3.374, "b": 15.657, "c": 11.48}, "sites": [["Ba", "4a", 0, 0.1148, 0], ["Ba", "4a", 0, 0.1362, 0.3577], ["Nb", "4a", 0, 0.2155, 0.6429], ["W", "4a", 0, 0.4423, 0.2332], ["N", "4a", 0, 0.0366, 0.6557], ["N", "4a", 0, 0.2919, 0.0411], ["N", "4a", 0, 0.328, 0.2787], ["N", "4a", 0, 0.329, 0.6733], ["N", "4a", 0, 0.498, 0.3684]], "relaxed_in": "r²SCAN", "starting_structure": "a calculated one from the Alexandria database"}, "ground_state": {"method": "r²SCAN", "program": "our DFT code", "energy_above_hull_meV_per_atom": 32, "magnetic_order": "none"}, "notes_on_the_results": {"notes": ["The highest energy at which Ba 5p holds most of the states is −10.34 eV, and the next band begins 5.30 eV above that."]}, "run_times": {"this_property": ["Our DFT code, r²SCAN single point with density of states, 2 runs (18 atoms, 192 k-points, 1,445-point k-mesh for the density of states): 89 s to 1.7 min each on 16 vCPUs (AMD EPYC).", "Of these, the runs added for the analysis of the shells (methods run: r²SCAN) used 28 vCPU-minutes.", "Of these, the runs added for the analysis of the band edges (methods run: r²SCAN) used 24 vCPU-minutes.", "A calculation may also rest on runs that weren't added for it."]}}